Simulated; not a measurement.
{"formula": "SnF2", "space_group": "P4_12_12", "property": "large polarons", "method": {"name": "r²SCAN, by Fröhlich's model and Feynman's solution of it, from the band masses, the Born charges and the vibrations at Γ", "program": "dft", "known_error": "In our tests on six simple semiconductors and halides, the electrons' coupling lay within 20% of the value that follows from measurements in five (listed by Devreese, arXiv:cond-mat/0004497) and was half of it in CuCl (whose measured phonon we took from memory), and holes, edges of d or f bands and compounds of Pb, Bi or Po weren't tested."}, "notes": ["Spin–orbit coupling is left out. Where an edge is made of the levels of Sn, other than s levels, it can change that carrier's mass severalfold, and the other values change with the mass.", "Masses are in electron masses, at the polar phonons' energy from each band edge, and α is the Fröhlich coupling. The model leaves out short-range forces, which can trap a carrier whatever its α.", "The remaining notes are on the crystal's structure and ground state.", "A real form can lie above another if it is made at high pressure or temperature. DFT can also misrank two forms, as r²SCAN puts rutile above anatase, and hcp Co above bcc.", "The gap of a halide in r²SCAN is typically 25 to 35% too narrow, by our tests."], "caution": "Some of these results are doubtful; see the notes after them.", "values": {"electron_frohlich_coupling": 4.17, "electron_polaron_binding_meV": 166, "electron_polaron_mass_m_e": 2.1, "hole_frohlich_coupling": 5.76, "hole_polaron_binding_meV": null, "hole_polaron_mass_m_e": null, "mean_longitudinal_polar_phonon_meV": 37}, "structure": {"cell": {"a": 5.056, "c": 8.594}, "sites": [["Sn", "4a", 0.0024, 0.0024, 0], ["F", "8b", 0.1349, 0.2789, 0.6569]], "relaxed_in": "r²SCAN", "starting_structure": "a calculated one from the Materials Project"}, "ground_state": {"method": "r²SCAN", "program": "dft", "energy_above_hull_meV_per_atom": 8, "magnetic_order": "none"}, "notes_on_the_results": {"notes": ["ε∞ is 3.23 and ε₀ is 13.5, and 1/ε∞ − 1/ε₀, as a mean over directions, is 0.235. The longitudinal polar modes that screen most lie between 17 and 63 meV. One mean stands for them only roughly.", "Electrons, at M: the conductivity mass is 0.71, and α uses ⟨√m⟩² = 0.77, over 2 bands. Summed over the polar modes, α is 4.17, and with a mean phonon of 37 meV the length √(ħ/2mω) is 11.5 Å. The polaron is bound by 166 meV, and its mass is 2.1. The bands' mixing, which is left out, would make the polaron heavier. By direction and band, the masses run from about 0.39 to 2.2 or more, so one mass stands for them only roughly.", "Holes, at Γ: the conductivity mass is 1.5, and α uses ⟨√m⟩² = 1.5. Summed over the polar modes, α is 5.76, and with a mean phonon of 37 meV the length √(ħ/2mω) is 8.3 Å. The polaron is bound by 240 meV, and its mass is 9.0. The polaron's binding and mass count as no value, since so strongly coupled a carrier may well trap itself and hop, which a large polaron's model doesn't describe.", "The stiffness against its softest strain is too small, or too uncertain, to tell whether the structure is mechanically stable.", "The remaining notes are on the crystal's structure and ground state.", "The crystal lies 8 meV per atom above another structure of this formula, one from our own calculations in space group Pbcn."]}, "run_times": {"this_property": ["r²SCAN DFPT Γ-point phonons, permittivity and Born charges with their ground state (12 atoms, 75 k-points, further k-points of its own for the field's response): 33 s on 16 vCPUs (AMD EPYC).", "r²SCAN single point with band energies, 2 runs (12 atoms, 75 k-points, bands at 49 k-points): 21 s each on 4 vCPUs (AMD EPYC).", "Together these used 12 vCPU-minutes."]}}